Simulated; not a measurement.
{"formula": "LaMg10Zn2", "space_group": "Fmmm", "property": "electric field gradients and quadrupole couplings", "method": {"name": "r²SCAN", "program": "dft", "known_error": "In our tests on 74 crystals, 83 quadrupole couplings of various elements lay typically 10% from the measured ones, and within 25% four times in five, though small ones can be far off."}, "notes": ["The gradients are for atoms at rest. Vzz is the tensor's principal value of largest size. A coupling is the size of eQVzz/h, for the isotope's tabulated quadrupole moment Q (Stone, IAEA, INDC(NDS)-0833, 2021). A site's number counts its element's sites in the structure's order."], "caution": "Some of these results are doubtful; see the notes after them.", "values": {"sites": {"La": {"Vzz_1e21_V_per_m2": -2.16, "asymmetry": 0.68, "Vzz_axis": "along c", "isotope": "139La", "quadrupole_coupling_size_MHz": 10.7, "highest_NQR_line_MHz": 2.19}, "Mg1": {"Vzz_1e21_V_per_m2": 0.63, "asymmetry": 0.38, "isotope": "25Mg", "quadrupole_coupling_size_MHz": 3.03, "highest_NQR_line_MHz": 0.884}, "Mg2": {"Vzz_1e21_V_per_m2": 0.65, "asymmetry": 0.2, "isotope": "25Mg", "quadrupole_coupling_size_MHz": 3.14, "highest_NQR_line_MHz": 0.936}, "Mg3": {"Vzz_1e21_V_per_m2": 0.36, "asymmetry": 0.58, "isotope": "25Mg", "quadrupole_coupling_size_MHz": 1.73, "highest_NQR_line_MHz": 0.491}, "Zn": {"Vzz_1e21_V_per_m2": -1.72, "asymmetry": 0.06, "isotope": "67Zn", "quadrupole_coupling_size_MHz": 5.07, "highest_NQR_line_MHz": 1.52}}}, "structure": {"cell": {"a": 5.709, "b": 14.207, "c": 14.254}, "sites": [["La", "4a", 0, 0, 0], ["Mg", "8d", 0.25, 0, 0.25], ["Mg", "16m", 0, 0.1125, 0.3966], ["Mg", "16m", 0, 0.1805, 0.1691], ["Zn", "8e", 0.25, 0.25, 0]], "relaxed_in": "r²SCAN", "starting_structure": "a calculated one from the Alexandria database"}, "ground_state": {"method": "r²SCAN", "program": "dft", "energy_above_hull_meV_per_atom": 7, "magnetic_order": "none"}, "notes_on_the_results": {"notes": ["At La, a coarser mesh of k-points changes the gradient by 5%.", "At Mg1, Mg2, Mg3 and Zn, a coarser mesh of k-points may change the gradient by up to a quarter, or by 0.04 × 10²¹ V/m² where it is small."]}, "run_times": {"this_property": ["r²SCAN single point with electric field gradients, 2 runs (13 atoms): 11 s (320 k-points) and 14 s (768 k-points) on 16 vCPUs (AMD EPYC)."]}}